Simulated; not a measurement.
{"formula": "Ni2Si", "space_group": "Pnma", "property": "relaxed structure and ground state", "method": {"name": "r²SCAN", "program": "dft", "in_general": "The crystal is relaxed with density functional theory in a plane-wave PAW code, using r²SCAN, a meta-GGA functional, with spin. DFT starts from a learned potential's guess (PET-MAD or PET-OMat) where that lies near the starting structure, and from the starting structure too where the guess goes far. A few collinear magnetic orders are tried wherever a moment survives, and the relaxation keeps the starting symmetry unless such an order lowers it. All this is at 0 K, for perfectly ordered crystals, without zero-point energy, spin–orbit coupling, a Hubbard U or long-range dispersion forces."}, "structure": {"cell": {"a": 4.935, "b": 3.698, "c": 7.006}, "sites": [["Ni", "4c", 0.042, 0.25, 0.2058], ["Ni", "4c", 0.1707, 0.25, 0.56], ["Si", "4c", 0.2102, 0.25, 0.8857]], "relaxed_in": "r²SCAN", "starting_structure": "a measured one from the Crystallography Open Database", "before_relaxation": {"space_group": "Pnma", "cell": {"a": 4.99, "b": 3.72, "c": 7.06}, "sites": [["Ni", "4c", 0.042, 0.25, 0.203], ["Ni", "4c", 0.175, 0.25, 0.563], ["Si", "4c", 0.237, 0.25, 0.886]]}}, "values": {"volume_Å3_per_atom": 10.65, "density_g_per_cm3": 7.56, "formation_energy_eV_per_atom": -0.529, "cohesive_energy_eV_per_atom": 5.19, "band_gap_eV": 0.0, "magnetic_order": "none"}, "measured": ["Measured at an unlisted temperature: a = 4.990 Å, b = 3.720 Å and c = 7.060 Å (Toman, Acta Crystallographica 5, 329, 1952; COD 2310985). The relaxed volume is 2.4% smaller. In the measured cell, the relaxed fractional coordinates put every atom within 0.14 Å of its measured place."], "notes_on_the_results": {"notes": ["Relaxed Ni₂Si: space group Pnma, 12 atoms in the primitive cell, 10.65 Å³ per atom, 7.56 g/cm³", "Neighbours: Ni1 has 5 Si (2 at 2.32, 1 at 2.39 and 2 at 2.55 Å) and 8 Ni at 2.54 to 2.69 Å. Ni2 has 5 Si (3 at 2.29, 1 at 2.30 and 1 at 2.69 Å) and 8 Ni at 2.54 to 2.69 Å. Si has 10 Ni at 2.29 to 2.69 Å. The shortest Si–Si distance is 3.12 Å.", "Formation energy: −0.529 eV per atom, from ferromagnetic fcc Ni (space group Fm-3m) and Si (space group Fd-3m).", "Cohesive energy: 5.19 eV per atom, from free atoms. The elements' own are Ni 4.65, Si 4.67. The calculated values leave out spin–orbit coupling.", "Magnetism: no moments. No lower state came from starting with parallel spins.", "Band gap (r²SCAN): none, so it is a metal. The density of states at the Fermi level, averaged over about 0.1 eV, is 0.47 per eV per atom."]}, "run_times": {"this_calculation": ["r²SCAN single point, 5 runs (12 atoms): from 8 s (240 k-points, light settings) to 64 s (240 k-points, spin-polarised, light settings) on 4 vCPUs, summing to 3.2 min.", "r²SCAN relaxation (12 atoms, 288 k-points, 6 steps): 31 s on 16 vCPUs (AMD EPYC).", "r²SCAN single point with band energies (12 atoms, 336 k-points, bands at 310 k-points): 19 s on 16 vCPUs (AMD EPYC).", "Together these used 26 vCPU-minutes."]}}